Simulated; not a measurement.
{"formula": "CuOsBr6", "space_group": "C2/m", "property": "refractive index and optical absorption", "method": {"name": "r²SCAN+rVV10 by independent particles, moved to HSE06's gap, without excitons, local fields, phonons or spin–orbit coupling", "program": "dft", "known_error": "We have no test on magnets, and in our tests on 54 other crystals with direct gaps over 1.2 eV, it missed the refractive index measured below the gap by 3% on average."}, "notes": ["Spin–orbit coupling, which is left out, may change the gap and this spectrum.", "The onsets share the error of HSE06's gap. In our tests on 44 magnetic insulators of 3d metals, HSE06 missed the measured gap, mostly an edge of absorption, by 0.7 eV on average, and was usually too wide.", "The remaining notes are on the crystal's structure and ground state.", "r²SCAN binds monovalent Cu in halides too weakly against divalent Cu and the metal, by 0.3 to 0.5 eV for each Cu atom in our tests against measurement. So it makes the real CuCl, CuBr and CuI unstable, and halides with less Cu too stable.", "Without a U, the gap in r²SCAN+rVV10 of a compound with moments on an open d shell can be several times too narrow.", "The magnetic orders were compared without spin–orbit coupling, which is strong on Os, and can change which is lowest.", "r²SCAN+rVV10 can choose the wrong magnetic order, or give one to a crystal that really has none."], "caution": "The crystal's structure or ground state is in some doubt; see the notes after the results.", "values": {"refractive_index_at_long_wavelengths": 2.5, "electronic_permittivity": 6.26, "refractive_index_at_589_nm": 2.92, "refractive_index_at_589_nm_by_polarisation": {"along b": 1.82, "perpendicular to the bc plane": 3.33, "along c": 3.6}, "birefringence_at_long_wavelengths": 0.163, "birefringence_at_589_nm": 1.782, "abbe_number": null, "onset_of_direct_absorption_at_1_per_μm_eV": 1.67, "onset_above_band_gap_eV": 0.04, "onset_of_direct_absorption_at_10_per_μm_eV": 1.71, "direct_absorption_at_589_nm_per_μm": 16, "efficiency_of_an_ideal_solar_cell_0.5_μm_thick_by_direct_absorption_percent": 28.1}, "structure": {"cell": {"a": 6.582, "b": 10.798, "c": 7.226, "beta": 123.04}, "sites": [["Cu", "2a", 0, 0, 0], ["Os", "2c", 0, 0, 0.5], ["Br", "4i", 0.4397, 0, 0.7195], ["Br", "8j", 0.003, 0.1554, 0.243]], "relaxed_in": "r²SCAN+rVV10", "starting_structure": "a calculated one from the Alexandria database"}, "ground_state": {"method": "r²SCAN+rVV10", "program": "dft", "energy_above_hull_meV_per_atom": 17, "magnetic_order": "antiferromagnetic"}, "notes_on_the_results": {"notes": ["Every transition is moved up by 1.16 eV, which makes the least direct gap 1.67 eV, as in HSE06. The band gap in HSE06 is 1.63 eV, and without phonons nothing is absorbed between the two.", "The transition across r²SCAN+rVV10's least direct gap is weak: its Kane energy 2|p|²/m is 0.06 eV, as a mean over polarisations. Several states lie at each end, and the Kane energy is summed over those at one end. The first transition at that point whose mean Kane energy is 1 eV or more lies 0.79 eV higher. But absorption is strong just above that gap, so the transition across the least direct gap doesn't describe the edge.", "Some polarisation reaches 1 per μm at 1.67 eV, and at 1.98 eV all of them do, a spread of 0.31 eV. The first polarisation lies along b and the last at 21° from c, 90° apart.", "Up to 9 eV, the mean ε₂, smoothed by 0.1 eV, has 7 peaks, of which the lowest in energy and the most prominent are 1.7 at 1.7 eV, 6.6 at 2.4 eV, 4.6 at 5.3 eV and 3.9 at 6.9 eV.", "Light of 589 nm lies above the direct gap, so the index there is the real part of a complex one, which we haven't tested and which can change fast with the wavelength. The mean index doesn't rise from 656 nm to 486, where it is 2.88 and 2.27, so it has no Abbe number.", "The mean indices, the absorption, its onsets and the efficiency are from n and k averaged over the three principal polarisations, whose permittivities are the eigenvalues of the complex tensor. The electronic permittivity is the mean of those eigenvalues in the static limit, and so needn't be the mean index squared. At 589 nm the three polarisations have indices of 1.82, 3.44 and 3.50, and coefficients 4πk/λ of 32, 4.7 and 11 per μm. The principal polarisations aren't all linear here, so their indices differ from those of linear ones, which give the birefringence. The onsets that are given for single polarisations are for linear ones, which needn't be these. Where the polarisations differ much, a real film or powder can be far from their mean, depending on its grains' size and orientation.", "Sunlight (AM1.5G) offers 24.7 mA/cm² above the band gap of 1.63 eV, of which a film 500 nm thick on a mirror, with no reflection at its front, absorbs 23.0. With only the radiative loss of a perfect absorber with that gap, a film's efficiency would be 28.1%. That is as uncertain as the absorption near the edge.", "The shift exceeds the gap that it corrects, so the strength of the absorption near the edge is uncertain. Where that absorption is strong, the index is uncertain too, even at long wavelengths. In a magnet one shift for all transitions is crude, and those within an ion's own shell, which colour many such crystals, are missing. Its magnetic order, with its orbitals, has less symmetry than the given structure, and so adds to any difference between polarisations. Domains, or warmth, would average that part out. Local fields would lower the index and the absorption most for light polarised perpendicular to its chains. If p, d or f levels of Os form a band edge, spin–orbit coupling mixes them, which can brighten a weak or forbidden transition, though not one that parity forbids, and can shrink the spread between polarisations.", "The remaining notes are on the crystal's structure and ground state.", "The crystal's relaxation moved far from the starting structure."]}, "run_times": {"this_property": ["HSE06 single point with band energies (32 atoms, 8 k-points, bands at 8 k-points, spin-polarised): 85 s on 32 vCPUs (Intel Xeon).", "r²SCAN+rVV10 single point with independent-particle optics (32 atoms, 48 k-points, 328 bands, k·p interpolation between the k-points, spin-polarised): 4.5 min on 16 vCPUs (Intel Xeon).", "r²SCAN+rVV10 single point with independent-particle optics (32 atoms, 48 k-points, 1 k-point for the optics, 69 empty bands, spin-polarised): 46 s on 16 vCPUs (AMD EPYC).", "Together these used 2.2 vCPU-hours."]}}